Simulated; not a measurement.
{"material": "PtSeS on WTe₂", "family": "stacked monolayers of transition-metal dichalcogenides", "design": {"first": "WTe2", "second": "PtSeS"}, "what": "The band offsets of one monolayer on another. The barrier for an electron is the second sheet's conduction edge less the first's, and for a hole the first's valence edge less the second's. Where a sheet's two faces are of different elements, the one named last faces the other sheet. A polar sheet's free structure may be given either way up. No sheet's stability was tested. Structures are Cartesian, in Å.", "method": "Each free sheet is relaxed in r²SCAN+rVV10 within its structure type, after a rough relaxation in PBEsol. Its band edges against the vacuum are HSE06's, with r²SCAN's shift by spin–orbit coupling. A slightly strained common cell, relaxed in r²SCAN+rVV10, adds the dipole that joining makes. It stands for a twisted or incommensurate stack, on which the spacing and binding depend. The sheets' mixing of states and screening of each other are left out, as are excitons, and an alloy is one ordered cell. All is in VASP, without spin polarisation.", "check_against_measurements": {"summary": "Five measured barriers for electrons, all between dichalcogenides of Mo, W or Pt, were missed by 0.07 eV on average, and the difference between two that share a sheet by 0.13 eV, against 0.29 for predicting no change. Three are differences of excitons' energies that neglect their binding, so are probably too small (Baranowski 2017, Catanzaro 2023, Zhao 2024), one is converted from a valence offset (Li 2021, with Goryca 2019's gaps), and the only one from tunnelling spectra was missed by 0.26 eV (Zhang 2025). No polar sheet, no sheet of Zr, Hf or Pd, and no gap or binding energy was checked.", "properties": {"barrier for electrons": {"bar": "missed, with only five measured junctions and four independent changes, where it asks for six of each (their error in a change was 0.13 eV, against 0.29 for predicting none)", "least_change_taken_as_resolved": "0.3 eV"}}, "failed": {"barrier for holes": "an error in a change of 1.12 eV, against a bar of 0.35 and 1.07 for predicting no change, mostly through three doubtful measurements among nine"}}, "warnings": ["This is the prismatic form of WTe₂. The monolayer that is grown has the distorted 1T′ structure instead, with a far smaller gap (Tang et al., arXiv:1703.03151)."], "caution": "Some of these results are doubtful; see the notes after them.", "first": {"name": "WTe2", "formula": "WTe2", "structure_type": "trigonal prisms, like MoS₂", "edges_against_the_facing_vacuum_eV": {"r2SCAN": {"valence": -4.834, "conduction": -3.668}, "HSE06": {"valence": -4.999, "conduction": -3.532}, "HSE06_with_spin_orbit_shift": {"valence": -4.718, "conduction": -3.578}}, "edges_in_this_cell's_zone": ["K", "K"], "gap_eV": 1.139, "least_direct_gap_eV": 1.139, "vacuum_rise_from_far_to_facing_side_eV": -0.0, "before_relaxing": {"symbols": ["Te", "W", "Te"], "cell": [[3.6025, 0.0, 0.0], [-1.80125, 3.119857, 0.0], [0.0, 0.0, 17.598054]], "positions": [[-0.0, 2.079904, 7.0], [0.0, 0.0, 8.799027], [-0.0, 2.079904, 10.598054]]}, "relaxed": {"symbols": ["Te", "W", "Te"], "cell": [[3.541878, 0.0, 0.0], [-1.770939, 3.067357, 0.0], [0.0, 0.0, 17.598324]], "positions": [[-0.0, 2.044904, 7.0], [-0.0, 0.0, 8.799162], [-0.0, 2.044904, 10.598324]]}}, "second": {"name": "PtSeS", "formula": "PtSeS", "structure_type": "octahedra, like CdI₂", "edges_against_the_facing_vacuum_eV": {"r2SCAN": {"valence": -6.623, "conduction": -4.838}, "HSE06": {"valence": -6.923, "conduction": -4.655}, "HSE06_with_spin_orbit_shift": {"valence": -6.786, "conduction": -4.675}}, "edges_in_this_cell's_zone": ["Γ", "0.45 Å⁻¹ from Γ"], "gap_eV": 2.111, "least_direct_gap_eV": 2.29, "vacuum_rise_from_far_to_facing_side_eV": 0.744, "before_relaxing": {"symbols": ["S", "Pt", "Se"], "cell": [[3.4463, 0.0, 0.0], [-1.72315, 2.984583, 0.0], [0.0, 0.0, 16.970596]], "positions": [[-0.0, 1.989722, 7.0], [0.0, 0.0, 8.359818], [1.72315, 0.994861, 9.970596]]}, "relaxed": {"symbols": ["S", "Pt", "Se"], "cell": [[3.606292, 0.0, 0.0], [-1.803146, 3.12314, 0.0], [0.0, 0.0, 16.576884]], "positions": [[-0.0, 2.082093, 7.0], [-0.0, 0.0, 8.224162], [1.803146, 1.041047, 9.576884]]}}, "alignment": "type II, with electrons in PtSeS and holes in WTe₂, 0.32 eV apart", "barriers_from_first_into_second_eV": {"electron": -0.815, "hole": 1.786}, "stack": {"principal_strains": [[0.0091, 0.0091], [-0.0089, -0.0089]], "spacing_A": 3.56, "rigid_binding_meV_per_A2": 16.4, "rise_of_second_sheet_by_the_dipole_eV": 0.282, "before_relaxing": {"symbols": ["Te", "W", "Te", "Te", "W", "Te", "Te", "W", "Te", "Te", "W", "Te", "Te", "W", "Te", "Te", "W", "Te", "Te", "W", "Te", "S", "Pt", "Se", "S", "Pt", "Se", "S", "Pt", "Se", "S", "Pt", "Se", "S", "Pt", "Se", "S", "Pt", "Se", "S", "Pt", "Se"], "cell": [[9.456524, 0.0, 0.0], [4.728261, 8.18959, 0.0], [0.0, 0.0, 23.667208]], "positions": [[9.456523, 5.459727, 7.0], [8.105591, 7.019649, 8.799162], [9.456523, 5.459727, 10.598324], [3.377329, 4.289786, 7.0], [11.482921, 5.849707, 8.799162], [3.377329, 4.289786, 10.598324], [6.754659, 3.119844, 7.0], [5.403727, 4.679766, 8.799162], [6.754659, 3.119844, 10.598324], [10.131989, 1.949903, 7.0], [8.781057, 3.509824, 8.799162], [10.131989, 1.949903, 10.598324], [4.052795, 0.779961, 7.0], [2.701864, 2.339883, 8.799162], [4.052795, 0.779961, 10.598324], [12.158386, 7.79961, 7.0], [6.079194, 1.169941, 8.799162], [12.158386, 7.79961, 10.598324], [6.079192, 6.629669, 7.0], [0.0, 0.0, 8.799162], [6.079192, 6.629669, 10.598324], [9.766523, 5.629727, 14.090324], [11.117455, 7.189649, 15.314486], [9.091057, 7.579629, 16.667208], [9.091058, 2.119903, 14.090324], [10.441989, 3.679824, 15.314486], [8.415591, 4.069805, 16.667208], [6.389193, 4.459786, 14.090324], [7.740125, 6.019707, 15.314486], [5.713727, 6.409687, 16.667208], [5.713728, 0.949961, 14.090324], [7.06466, 2.509883, 15.314486], [5.038261, 2.899863, 16.667208], [3.011864, 3.289844, 14.090324], [4.362795, 4.849766, 15.314486], [11.792921, 5.239746, 16.667208], [7.064659, 7.96961, 14.090324], [3.68733, 1.339941, 15.314486], [1.660932, 1.729922, 16.667208], [13.143853, 6.799668, 14.090324], [0.31, 0.17, 15.314486], [7.740126, 0.55998, 16.667208]]}, "relaxed": {"symbols": ["Te", "W", "Te", "Te", "W", "Te", "Te", "W", "Te", "Te", "W", "Te", "Te", "W", "Te", "Te", "W", "Te", "Te", "W", "Te", "S", "Pt", "Se", "S", "Pt", "Se", "S", "Pt", "Se", "S", "Pt", "Se", "S", "Pt", "Se", "S", "Pt", "Se", "S", "Pt", "Se"], "cell": [[9.456524, 0.0, 0.0], [4.728261, 8.18959, 0.0], [0.0, 0.0, 23.747948]], "positions": [[9.45658, 5.459628, 7.0], [8.103678, 7.020236, 8.787486], [9.453558, 5.457933, 10.567025], [3.377457, 4.289839, 7.000049], [11.4834, 5.851237, 8.787018], [3.379188, 4.293688, 10.574948], [6.754818, 3.119817, 7.000146], [5.404569, 4.679881, 8.787526], [6.755146, 3.115635, 10.578519], [10.132385, 1.949711, 7.000125], [8.781389, 3.507614, 8.786593], [10.138038, 1.949581, 10.575061], [4.052788, 0.779852, 7.00023], [2.702935, 2.34005, 8.787039], [4.052629, 0.78068, 10.579921], [12.158501, 7.79963, 7.000289], [6.078938, 1.169701, 8.786823], [12.155067, 7.803282, 10.578522], [6.079145, 6.629459, 7.000452], [7.8e-05, -0.000531, 8.789529], [6.077917, 6.627163, 10.580189], [9.76968, 5.632382, 14.145505], [11.117622, 7.190415, 15.372934], [9.092011, 7.578475, 16.746913], [9.083681, 2.121296, 14.136824], [10.441905, 3.679145, 15.373597], [8.415466, 4.070318, 16.746425], [6.387826, 4.461957, 14.134478], [7.738972, 6.019951, 15.372989], [5.712473, 6.409622, 16.745046], [5.71549, 0.951278, 14.131716], [7.063674, 2.509494, 15.373272], [5.03788, 2.900162, 16.747948], [3.010882, 3.283905, 14.136613], [4.362404, 4.850319, 15.371835], [11.792336, 5.23996, 16.746167], [7.066791, 7.971711, 14.132588], [3.687734, 1.339805, 15.373155], [1.661198, 1.729187, 16.746137], [13.14576, 6.797031, 14.133459], [0.310464, 0.16986, 15.370222], [7.741494, 0.561311, 16.746237]]}}, "notes_on_the_results": {"warnings": ["Whatever its alignment is said to be, the junction has next to no gap, by HSE06's or r²SCAN's edges or at the k-points of the strained stack. Electrons can then cross between the sheets, which the stack's coarse k-mesh counts badly, so the dipole, the barriers and the type of alignment are unreliable."]}, "run_times": ["r²SCAN+rVV10 relaxation of a free sheet in VASP, on 9×9 k-points, 2 runs (3 atoms): 290 to 334 s each on 16 vCPUs (Intel Xeon).", "r²SCAN and HSE06 bands of a free sheet in VASP, on 18×18 k-points, 2 runs (3 atoms): 274 to 364 s each on 16 vCPUs (AMD EPYC).", "r²SCAN bands of a free sheet with spin–orbit coupling in VASP, on 36×36 k-points, 2 runs (3 atoms): 374 to 452 s each on 16 vCPUs (AMD EPYC, Intel Xeon).", "r²SCAN+rVV10 search for the stack's spacing in VASP, on 3×3 k-points (42 atoms): 1,626 s on 16 vCPUs (Intel Xeon).", "r²SCAN+rVV10 relaxation of the stack in VASP, on 3×3 k-points (42 atoms): 1,531 s on 16 vCPUs (Intel Xeon).", "r²SCAN+rVV10 energy and dipole of the stack in VASP, on 3×3 k-points (42 atoms): 695 s on 16 vCPUs (Intel Xeon).", "r²SCAN+rVV10 energy and dipole of the stack's lower sheet in VASP, on 3×3 k-points (21 atoms): 668 s on 16 vCPUs (AMD EPYC).", "r²SCAN+rVV10 energy and dipole of the stack's upper sheet in VASP, on 3×3 k-points (21 atoms): 331 s on 16 vCPUs (Intel Xeon)."]}